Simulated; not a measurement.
{"formula": "YRhIrGe2", "space_group": "I-4m2", "property": "relaxed structure and formation energy", "method": {"name": "r²SCAN", "program": "dft", "known_error": "On alloys and other crystals with few anions or none in our tests, it missed measured formation enthalpies by 0.05 eV per atom and volumes by 1.5% on average. Its competing phases and elements may have used any of our builds. Put on one zero, their energies agreed within 0.13 meV per atom in nine of ten, but about one magnetic run in fifty ended in another state."}, "notes": ["A learned potential took the relaxation's first steps, and DFT finished it. No distortion of lower symmetry was looked for, except any that an order of spins or orbitals brings, so the crystal may be unstable against one.", "The values with spin–orbit coupling rest on a further run, with no atom moved. All the others leave it out.", "The hull is built from a list of measured and predicted phases of these elements, in the same method. Most of those were relaxed by a learned potential and then loosely by DFT, which in a few left the potential's cell as it was.", "In our tests the cohesive energies of 22 transition metals missed by 0.4 eV per atom on average, and a compound carries its elements' errors in proportion.", "The states at the Fermi level are averaged over about 0.1 eV.", "The formation energy is relative to hcp Y (ferromagnetic in r²SCAN, unlike the real metal; the moments lower that metal by about 40 meV per Y atom), fcc Rh, fcc Ir and diamond Ge.", "Our list of phases has no other structure of this formula, so none was compared."], "structure": {"cell": {"a": 4.12, "c": 10.286}, "sites": [["Y", "2a", 0, 0, 0], ["Rh", "2c", 0, 0.5, 0.25], ["Ir", "2d", 0, 0.5, 0.75], ["Ge", "4e", 0, 0, 0.3783]], "relaxed_in": "r²SCAN", "before_relaxation": {"source": "a calculated one from the Alexandria database", "space_group": "I-4m2", "cell": {"a": 4.152, "c": 10.362}, "sites": [["Y", "2a", 0, 0, 0], ["Rh", "2c", 0, 0.5, 0.25], ["Ir", "2d", 0, 0.5, 0.75], ["Ge", "4e", 0, 0, 0.3787]]}}, "values": {"formation_energy_eV_per_atom": -0.899, "energy_above_hull_meV_per_atom": 3, "cohesive_energy_eV_per_atom": 5.79, "band_gap_eV": 0.0, "states_at_fermi_level_per_eV_per_atom": 0.39, "unenhanced_sommerfeld_coefficient_mJ_per_K2_per_mol_of_atoms": 0.92, "density_g_per_cm3": 10.07, "volume_Å3_per_atom": 17.46, "magnetic_order": "none", "formation_energy_with_spin_orbit_eV_per_atom": -0.891, "band_gap_with_spin_orbit_eV": 0.0, "states_at_fermi_level_with_spin_orbit_per_eV_per_atom": 0.38, "dimensions_of_bonding": 3, "is_polar": false, "nearest_neighbours_Å": {"Ir–Ge": 2.45, "Rh–Ge": 2.45, "Y–Ge": 3.17}, "neighbours": {"Y": "8 Ge at 3.17 Å, 4 Rh at 3.29 Å and 4 Ir at 3.29 Å", "Rh": "4 Ge at 2.45 Å, 4 Ir at 2.91 Å and 4 Y at 3.29 Å", "Ir": "4 Ge at 2.45 Å, 4 Rh at 2.91 Å and 4 Y at 3.29 Å", "Ge": "2 Rh at 2.45 Å, 2 Ir at 2.45 Å, 1 Ge at 2.50 Å and 4 Y at 3.17 Å"}, "lowest_mixture_of_other_formulas": [{"formula": "Y4Ir7Ge6", "space_group": "Im-3m", "share_of_atoms": 0.425, "formation_energy_eV_per_atom": -0.942, "structure_is_by_analogy": true}, {"formula": "YRh2Ge2", "space_group": "I4/mmm", "share_of_atoms": 0.375, "formation_energy_eV_per_atom": -0.955, "structure_is_from": "the Materials Project"}, {"formula": "RhGe", "space_group": "Pnma", "share_of_atoms": 0.1, "formation_energy_eV_per_atom": -0.558, "structure_is_from": "the Materials Project"}, {"formula": "YIrGe2", "space_group": "Immm", "share_of_atoms": 0.1, "formation_energy_eV_per_atom": -0.875, "structure_is_from": "the Materials Project"}], "energy_above_that_mixture_meV_per_atom": 3}, "notes_on_the_results": {"notes": ["No lower state came from starting with parallel or opposed spins."]}, "run_times": {"relaxation_and_ground_state": ["The learned potential PET-MAD, first guess at the structure, which DFT may not use (5 atoms): 8 s on 4 vCPUs (AMD EPYC).", "r²SCAN single point, 10 runs: from 6 s (5 atoms, 392 k-points, light settings) to 24 s (10 atoms, 200 k-points, spin-polarised, light settings) on 4 vCPUs (AMD EPYC), summing to 2.1 min.", "r²SCAN single point (10 atoms, 288 k-points, spin-polarised, light settings): 14 s on 16 vCPUs (AMD EPYC).", "r²SCAN relaxation (5 atoms, 512 k-points, 6 steps): 22 s on 4 vCPUs (AMD EPYC).", "r²SCAN single point with band energies (5 atoms, 512 k-points, bands at 210 k-points): 21 s on 4 vCPUs (AMD EPYC).", "r²SCAN single point with density of states (5 atoms, 243 k-points, 1,944-point k-mesh for the density of states): 14 s on 4 vCPUs (AMD EPYC).", "r²SCAN+SOC single point with density of states (5 atoms, 243 k-points, 1,944-point k-mesh for the density of states): 15 s on 16 vCPUs (AMD EPYC).", "Together these used 21 vCPU-minutes."]}}